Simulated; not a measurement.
{"formula": "BaCaAu10", "space_group": "Pmmm", "property": "Mössbauer parameters", "of": {"nucleus": "197Au"}, "method": {"name": "r²SCAN", "program": "dft", "known_error": "Those of linear gold(I) were 11 to 38% too small, and those of square-planar gold(III) up to 1.9 mm/s off, most of all where the measured one is near zero."}, "notes": ["Spin–orbit coupling is left out, which can move the gradients at and beside Au. In our tests it moved some heavy elements' by next to nothing, and Bi's in Bi₂Se₃ by over half.", "Where the asymmetry is near 1, the signs and Vzz's axis say little."], "structure": {"cell": {"a": 4.63, "b": 5.664, "c": 9.805}, "sites": [["Ba", "1a", 0, 0, 0], ["Ca", "1g", 0, 0.5, 0.5], ["Au", "1d", 0.5, 0, 0.5], ["Au", "1f", 0.5, 0.5, 0], ["Au", "2q", 0, 0, 0.3429], ["Au", "2r", 0, 0.5, 0.1824], ["Au", "4v", 0.5, 0.2508, 0.2531]], "relaxed_in": "r²SCAN", "starting_structure": "a calculated one from the Alexandria database"}, "values": {"sites": {"Au1": {"isomer_shift_mm_per_s": null, "quadrupole_splitting_mm_per_s": 2.45, "Vzz_1e21_V_per_m2": 22.1, "asymmetry": 0.52, "Vzz_axis": "along b"}, "Au2": {"isomer_shift_mm_per_s": null, "quadrupole_splitting_mm_per_s": -2.81, "Vzz_1e21_V_per_m2": -23.7, "asymmetry": 0.87, "Vzz_axis": "along c"}, "Au3": {"isomer_shift_mm_per_s": null, "quadrupole_splitting_mm_per_s": -2.38, "Vzz_1e21_V_per_m2": -22.5, "asymmetry": 0.03, "Vzz_axis": "along a"}, "Au4": {"isomer_shift_mm_per_s": null, "quadrupole_splitting_mm_per_s": -2.75, "Vzz_1e21_V_per_m2": -25.5, "asymmetry": 0.32, "Vzz_axis": "along a"}, "Au5": {"isomer_shift_mm_per_s": null, "quadrupole_splitting_mm_per_s": 2.67, "Vzz_1e21_V_per_m2": 23.5, "asymmetry": 0.66, "Vzz_axis": "at 88° to its shortest bond (to Au)"}}}, "ground_state": {"method": "r²SCAN", "program": "dft", "energy_above_hull_meV_per_atom": 3, "magnetic_order": "none"}, "notes_on_the_results": {"notes": ["The parameters are for atoms at rest. Velocities are for the γ ray of 77.3 keV. The splitting has the sign of eQVzz, for the ground level's tabulated quadrupole moment Q of +547 mb (Stone, IAEA, INDC(NDS)-0833, 2021). A site's number counts its element's sites in the structure's order.", "At Au1 the isomer shift comes out as +0.82 mm/s.", "At Au2 the isomer shift comes out as +1.39 mm/s.", "At Au3 the isomer shift comes out as +1.73 mm/s.", "At Au4 the isomer shift comes out as +2.39 mm/s.", "At Au5 the isomer shift comes out as +1.04 mm/s.", "By Löwdin's projections in the DFT code, Au2's d orbitals hold 9.74 electrons, and dxy + dx²−y² − (dxz + dyz)/2 − dz² is +0.03, with z along the axis of Vzz; Au4's d orbitals hold 9.74 electrons, and dxy + dx²−y² − (dxz + dyz)/2 − dz² is +0.03, with z along the axis of Vzz; Au5's d orbitals hold 9.73 electrons, and dxy + dx²−y² − (dxz + dyz)/2 − dz² is −0.03, with z along the axis of Vzz. These counts move charge from anions to cations, so they compare only between sites with like neighbours, and to about 0.03 electron. A positive imbalance makes Vzz more positive, but uneven p orbitals, which aren't counted, often outweigh it.", "The isomer shift is against a source in Pt, from the density at the nucleus by a straight line that is fitted to the measured shifts of 12 sites. It misses those by nearly a fifth of their range, so the shift isn't given as a value."]}, "run_times": {"this_property": ["r²SCAN single point with electric field gradients (12 atoms, 770 k-points): 2.9 min on 4 vCPUs (Intel Xeon).", "r²SCAN single point with electric field gradients on a coarser k-mesh as a check (12 atoms, 336 k-points): 59 s on 4 vCPUs (Intel Xeon).", "r²SCAN single point (12 atoms, 336 k-points): 60 s on 4 vCPUs (Intel Xeon).", "Together these used 20 vCPU-minutes."]}}